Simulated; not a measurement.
{"formula": "Li7SbO6", "space_group": "P1", "property": "band gap", "method": {"name": "HSE06, without phonons or spin–orbit coupling, but for the values that name the coupling", "program": "dft", "known_error": "In our tests on crystals other than halides to which it gave 4 to 6 eV, HSE06 missed 14 measured band gaps by 0.4 eV on average, nearly always too narrow, and 28 edges of absorption by as much, either way."}, "notes": ["HSE06's band edges were sought on its k-mesh, at points where the ground state's bands lie at or near their edges, and where its own levels pointed to a narrower gap. So a place that symmetry doesn't fix is usually taken from those bands, and is only rough.", "The change that spin–orbit coupling makes to the gap is from HSE06 made self-consistent with it.", "Coordinates of k are in the reciprocal axes of the conventional cell."], "values": {"band_gap_eV": 5.63, "gap_type": "indirect", "valence_top_at": "near k = (−0.05, 0.16, 0.02)", "conduction_bottom_at": "Γ", "least_direct_gap_eV": 5.67, "least_direct_gap_at": "Γ", "band_gap_with_spin_orbit_eV": 5.63, "least_direct_gap_with_spin_orbit_eV": 5.67}, "structure": {"cell": {"a": 5.329, "b": 5.403, "c": 5.808, "alpha": 63.45, "beta": 64.32, "gamma": 60.93}, "sites": [["Li", "1a", 0, 0, 0], ["Li", "1a", 0.0194, 0.7528, 0.7516], ["Li", "1a", 0.1381, 0.4896, 0.44], ["Li", "1a", 0.3229, 0.3537, 1.0021], ["Li", "1a", 0.436, 0.0938, 0.7354], ["Li", "1a", 0.6253, 0.593, 0.0066], ["Li", "1a", 0.8728, 0.203, 0.373], ["Sb", "1a", 0.5274, 0.8403, 0.3881], ["O", "1a", 0.1539, 0.0702, 0.6148], ["O", "1a", 0.3074, 0.9528, 0.1261], ["O", "1a", 0.4126, 0.4863, 0.6127], ["O", "1a", 0.612, 0.2158, 0.1754], ["O", "1a", 0.7551, 0.7659, 0.6224], ["O", "1a", 0.9058, 0.6189, 0.1498]], "relaxed_in": "r²SCAN", "starting_structure": "a calculated one from the Alexandria database"}, "ground_state": {"method": "r²SCAN", "program": "dft", "energy_above_hull_meV_per_atom": 6, "band_gap_eV": 4.53, "band_gap_with_spin_orbit_eV": 4.54, "magnetic_order": "none"}, "notes_on_the_results": {"notes": ["At their nearest, the two edges' k-points lie 0.25 Å⁻¹ apart."]}, "run_times": {"this_property": ["HSE06 single point with band energies, 2 runs (14 atoms): 8 s (36 k-points, bands at 1 k-point) and 16 s (60 k-points, bands at 8 k-points) on 16 vCPUs (Intel Xeon).", "HSE06+SOC single point with band energies (14 atoms, 36 k-points, bands at 1 k-point): 84 s on 16 vCPUs (Intel Xeon).", "Together these used 29 vCPU-minutes."]}}